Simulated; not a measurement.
{"formula": "Y2Au4Ga5", "space_group": "Fmmm", "property": "relaxed structure and formation energy", "method": {"name": "r²SCAN", "program": "our DFT code", "known_error": "On alloys and other crystals with few anions or none in our tests, it missed measured formation enthalpies by 0.05 eV per atom and volumes by 1.5% on average. Its competing phases and elements may have used any of our builds. Put on one zero, their energies agreed within 0.13 meV per atom in nine of ten, but about one magnetic run in fifty ended in another state."}, "notes": ["A learned potential took the relaxation's first steps, and DFT finished it. No distortion of lower symmetry was looked for, except any that an order of spins or orbitals brings, so the crystal may be unstable against one.", "The values with spin–orbit coupling rest on a further run, with no atom moved. All the others leave it out. In our tests on six compounds, our DFT code and VASP differed by 0.01 eV per atom on average in the coupling's effect on the formation energy.", "The hull is built from a list of measured and predicted phases of these elements, in the same method. Most of those were relaxed by a learned potential and then loosely by DFT, which in a few left the potential's cell as it was.", "In our tests the cohesive energies of 22 transition metals missed by 0.4 eV per atom on average, and a compound carries its elements' errors in proportion.", "The states at the Fermi level are averaged over about 0.1 eV.", "A label such as Ga1 counts that element's sites, in the structure's order.", "The formation energy is relative to hcp Y (ferromagnetic in r²SCAN, unlike the real metal; the moments lower that metal by about 40 meV per Y atom), fcc Au and α-Ga.", "Our list of phases has no other structure of this formula, so none was compared."], "structure": {"cell": {"a": 5.338, "b": 9.036, "c": 17.902}, "sites": [["Y", "8i", 0, 0, 0.3993], ["Au", "16m", 0, 0.1609, 0.1351], ["Ga", "4a", 0, 0, 0], ["Ga", "8e", 0.25, 0.25, 0], ["Ga", "8f", 0.25, 0.25, 0.25]], "relaxed_in": "r²SCAN", "before_relaxation": {"source": "a calculated one from the Alexandria database", "space_group": "Fmmm", "cell": {"a": 5.375, "b": 9.084, "c": 18.299}, "sites": [["Y", "8i", 0, 0, 0.4016], ["Au", "16m", 0, 0.1609, 0.1351], ["Ga", "4a", 0, 0, 0], ["Ga", "8e", 0.25, 0.25, 0], ["Ga", "8f", 0.25, 0.25, 0.25]]}}, "values": {"formation_energy_eV_per_atom": -0.528, "energy_above_hull_meV_per_atom": 95, "cohesive_energy_eV_per_atom": 3.81, "band_gap_eV": 0.0, "states_at_fermi_level_per_eV_per_atom": 0.3, "unenhanced_sommerfeld_coefficient_mJ_per_K2_per_mol_of_atoms": 0.72, "density_g_per_cm3": 10.11, "volume_Å3_per_atom": 19.62, "magnetic_order": "none", "formation_energy_with_spin_orbit_eV_per_atom": -0.543, "band_gap_with_spin_orbit_eV": 0.0, "states_at_fermi_level_with_spin_orbit_per_eV_per_atom": 0.31, "dimensions_of_bonding": 3, "is_polar": false, "nearest_neighbours_Å": {"Au–Ga": 2.58, "Ga–Ga": 2.62, "Y–Au": 3.1}, "neighbours": {"Y": "6 Au (4 at 3.10 and 2 at 3.13 Å), 10 Ga (4 at 3.18, 2 at 3.22 and 4 at 3.75 Å) and 1 Y at 3.60 Å", "Au": "5 Ga (2 at 2.58, 1 at 2.82 and 2 at 2.88 Å), 3 Au (1 at 2.91 and 2 at 3.12 Å) and 3 Y (2 at 3.10 and 1 at 3.13 Å)", "Ga1": "4 Ga at 2.62 Å, 4 Au at 2.82 Å and 4 Y at 3.22 Å [icosahedron]", "Ga2": "4 Ga (2 at 2.62 and 2 at 2.67 Å), 4 Au at 2.88 Å and 4 Y at 3.18 Å [icosahedron]", "Ga3": "4 Au at 2.58 Å, 2 Ga at 2.67 Å and 4 Y at 3.75 Å"}, "lowest_mixture_of_other_formulas": [{"formula": "YAu2Ga2", "space_group": "P4/nmm", "share_of_atoms": 0.606, "formation_energy_eV_per_atom": -0.667, "structure_is_from": "OQMD"}, {"formula": "Y2Au3Ga5", "space_group": "P-4m2", "share_of_atoms": 0.303, "formation_energy_eV_per_atom": -0.655, "structure_is_by_analogy": true}, {"formula": "AuGa2", "space_group": "Fm-3m", "share_of_atoms": 0.091, "formation_energy_eV_per_atom": -0.225, "structure_is_from": "the Materials Project"}], "energy_above_that_mixture_meV_per_atom": 95}, "notes_on_the_results": {"notes": ["No lower state came from starting with parallel or opposed spins."]}, "run_times": {"relaxation_and_ground_state": ["The learned potential PET-MAD, first guess at the structure, which DFT may not use (11 atoms): 18 s on 4 vCPUs (AMD EPYC).", "Our DFT code, r²SCAN single point, 9 runs (11 atoms): from 13 s (189 k-points, light settings) to 37 s (189 k-points, spin-polarised, light settings) on 4 vCPUs, summing to 3.2 min.", "Our DFT code, r²SCAN single point, 4 runs (22 atoms, spin-polarised, light settings): from 15 s (96 k-points) to 24 s (80 k-points) on 16 vCPUs (AMD EPYC), summing to 77 s.", "Our DFT code, r²SCAN relaxation (11 atoms, 192 k-points, 6 steps): 13 s on 16 vCPUs (Intel Xeon).", "Our DFT code, r²SCAN single point with band energies (11 atoms, 240 k-points, bands at 176 k-points): 12 s on 16 vCPUs (AMD EPYC).", "Our DFT code, r²SCAN single point with density of states (11 atoms, 96 k-points, 768-point k-mesh for the density of states): 9 s on 16 vCPUs (AMD EPYC).", "Our DFT code, r²SCAN+SOC single point with density of states (11 atoms, 96 k-points, 768-point k-mesh for the density of states): 29 s on 16 vCPUs (AMD EPYC).", "Together these used 51 vCPU-minutes."]}}